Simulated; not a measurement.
{"formula": "Ti2VO5", "space_group": "C2/c", "property": "surface energy and band edges", "of": {"face": "(1 0 0)", "terminations": ["VO, with O at 0.80 Å beneath it as cut", "O, with Ti at 0.45 Å beneath it as cut"]}, "method": {"name": "r²SCAN+U (U = 1.4 eV on Ti and 1 eV on V) on a slab, with HSE06 for the band edges that are marked so", "program": "dft", "known_error": "Magnets with a gap are untested, and on ten faces of other crystals ionisation energies were on average 0.8 eV too low in r²SCAN and 0.4 eV off in HSE06, and up to 1.7 and 1.1 too low. No slab in those tests had a U."}, "notes": ["The slab was started in the crystal's magnetic order, and no other was tried at the face.", "The moments are sizes, for each element's outermost atoms, however deep those lie. Each is within a sphere whose radius is about 0.4 of its atom's shortest bond, so a change in that bond at the face changes the value by that alone.", "The cut breaks 16.5 Ti–O (2.00 to 2.23 Å) and 11.0 V–O (2.09 to 2.10 Å) bonds per nm², for the two new faces together.", "The slab's two sides differ, so its energy and stress are their means, and any pair of numbers is in the order of the terminations.", "With a U, the d or f electrons at a face may have several states, and no other was sought.", "The slab is bare and stoichiometric. A learned potential (PET-OMat) chose its cut and starting positions, from which r²SCAN+U relaxed it, with its middle held. A reconstruction may have been missed.", "The remaining notes are on the crystal's structure and ground state.", "In our tests on oxides, the gap in r²SCAN with a U missed measured ones by 0.5 eV on average, and was about as often too wide as too narrow.", "r²SCAN+U can choose the wrong magnetic order, or give one to a crystal that really has none."], "values": {"mean_surface_energy_J_per_m2": 1.29, "ionisation_energy_eV": [3.88, 4.56], "electron_affinity_eV": [3.28, 3.96], "ionisation_energy_hse06_eV": [4.25, 4.88], "electron_affinity_hse06_eV": [3.09, 3.72], "mean_tensile_surface_stress_averaged_over_directions_N_per_m": 1.0, "outer_atoms_move_out_from_slab_middle_A": [{"O": -0.03, "V": -0.33}, {"O": 0.15}], "moment_within_spheres_of_topmost_atoms_μB": [{"V": 1.94}, {"V": 2.02}], "their_moment_within_spheres_in_the_crystal_μB": [{"V": 2.01}, {"V": 2.01}]}, "structure": {"cell": {"a": 10.082, "b": 5.119, "c": 7.095, "beta": 110.76}, "sites": [["Ti", "8f", 0.1321, 0.4853, 0.2159], ["V", "4a", 0, 0, 0], ["O", "4e", 0, 0.2132, 0.25], ["O", "8f", 0.0845, 0.3533, 0.9427], ["O", "8f", 0.1953, 0.1714, 0.6639]], "relaxed_in": "r²SCAN+U (U = 1.4 eV on Ti and 1 eV on V)", "starting_structure": "a calculated one from the Open Quantum Materials Database", "slab": {"atoms": 160, "thickness_A": 23.6, "surface_cell": {"a": 7.1, "b": 10.24, "gamma": 90.0}}}, "ground_state": {"method": "r²SCAN+U", "program": "dft", "energy_above_hull_meV_per_atom": 11, "magnetic_order": "antiferromagnetic"}, "notes_on_the_results": {"notes": ["Another cut of this face gives 1.39 J/m²."]}, "run_times": {"this_property": ["The learned potential PET-OMat, first guess at the structure, which DFT may not use (32 atoms): 8 s on 4 vCPUs (Intel Xeon).", "The learned potential PET-OMat, screening and relaxations of candidate slabs, 5 runs: from 8 s (at most 96 atoms) to 7.5 min (at most 200 atoms, 7 faces) on 16 vCPUs, summing to 16 min.", "r²SCAN+U single point, 17 runs (spin-polarised): from 28 s (32 atoms, 96 k-points) to 12 min (160 atoms, 12 k-points, cell with vacuum) on 16 vCPUs (AMD EPYC), summing to 67 min.", "r²SCAN+U single point, 2 runs (spin-polarised, cell with vacuum): 7.0 min (96 atoms, 60 k-points) and 7.5 min (192 atoms, 9 k-points) on 32 vCPUs (AMD EPYC).", "r²SCAN+U relaxation in a fixed cell, 5 runs (spin-polarised, cell with vacuum): from 5.6 min (64 atoms, 12 k-points, 9 steps) to 8.9 min (96 atoms, 12 k-points, 8 steps) on 16 vCPUs (AMD EPYC), summing to 36 min.", "r²SCAN+U relaxation in a fixed cell, 3 runs (spin-polarised, cell with vacuum): from 6.9 min (160 atoms, 12 k-points, 5 steps) to 18 min (160 atoms, 12 k-points, 6 steps) on 32 vCPUs (AMD EPYC), summing to 37 min.", "r²SCAN+U single point with band energies, 5 runs (spin-polarised): from 13 s (32 atoms, 24 k-points, bands at 1 k-point) to 29 min (160 atoms, 12 k-points, bands at 17 k-points, cell with vacuum) on 16 vCPUs (AMD EPYC), summing to 55 min.", "r²SCAN+U single point with band energies (192 atoms, 9 k-points, bands at 14 k-points, spin-polarised, cell with vacuum): 13 min on 32 vCPUs (AMD EPYC).", "HSE06 single point with band energies (32 atoms, 24 k-points, bands at 6 k-points, spin-polarised): 88 s on 16 vCPUs (AMD EPYC).", "HSE06 single point, 2 runs (spin-polarised, cell with vacuum): 2.4 h (96 atoms, 6 k-points) and 7.1 h (128 atoms, 4 k-points) on 32 vCPUs.", "HSE06 single point (64 atoms, 6 k-points, spin-polarised, cell with vacuum): 2.2 h on 16 vCPUs (AMD EPYC).", "HSE06 single point, unfinished (96 atoms, 6 k-points, spin-polarised, cell with vacuum): 20 h on 32 vCPUs (AMD EPYC).", "Together these used 1059 vCPU-hours.", "These runs were for 4 cuts of its faces together."]}}